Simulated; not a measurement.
{"formula": "La3TiN4", "space_group": "Pmn2_1", "property": "Bader charges", "method": {"name": "r²SCAN, with Bader's analysis of the density", "program": "our DFT code", "known_error": "In our tests on over 100 crystals, our DFT code's and VASP's mean charges of an element differed by 0.01 e in the median, and by about 0.3 e at most, in perchlorates, where our DFT code's match a calculation with all the electrons."}, "notes": ["Sites are numbered by element in the order of the structure's list, and are given only where an element's atoms differ by 0.05 e or more.", "A Bader charge is not an oxidation state: in a salt it's usually smaller, and in an alloy it also counts how the atoms share the space.", "Our own script averages the atoms' charges, and gives any maximum of the density on a bond between two like atoms of a non-metal or metalloid to those atoms.", "Electrons between the atoms, as in an electride, count as an atom's unless the density has a maximum there."], "caution": "The crystal's structure or ground state is in some doubt; see the notes after the results.", "structure": {"cell": {"a": 7.585, "b": 7.051, "c": 5.593}, "sites": [["La", "2a", 0, 0.1288, 0], ["La", "4b", 0.2424, 0.3429, 0.4937], ["Ti", "2a", 0, 0.8251, 0.5223], ["N", "2a", 0, 0.0994, 0.4763], ["N", "2a", 0, 0.8053, 0.8636], ["N", "4b", 0.2228, 0.6985, 0.4381]], "relaxed_in": "r²SCAN", "starting_structure": "a calculated one from the Alexandria database"}, "values": {"mean_charges_e": {"La": 1.69, "Ti": 1.94, "N": -1.75}, "charges_of_unlike_sites_e": {"La1": 1.73, "La2": 1.67, "N1": -1.78, "N2": -1.68, "N3": -1.78}, "mean_basin_volumes_Å3": {"La": 22.9, "Ti": 9.2, "N": 17.9}}, "ground_state": {"method": "r²SCAN", "program": "our DFT code", "energy_above_hull_meV_per_atom": 93, "magnetic_order": "ferromagnetic", "kind_of_order_is_decided_in_this_method": false}, "notes_on_the_results": {"notes": ["The remaining notes are on the crystal's structure and ground state.", "The magnetic order is undecided, since a rougher run with opposed spins, which are slight within the atomic spheres, ended near or below parallel spins and wasn't followed up. DFT often gives a metal weak moments that the real one lacks, so this one's may not be real."]}, "run_times": {"this_property": ["Our DFT code, r²SCAN single point with Bader charges (16 atoms, 300 k-points, spin-polarised): 92 s on 16 vCPUs (AMD EPYC)."]}}